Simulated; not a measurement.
{"formula": "CaZrS3", "space_group": "Pnma", "property": "spin–orbit splittings at the band edges", "method": {"name": "r²SCAN with spin–orbit coupling", "program": "dft", "known_error": "In our tests on 11 semiconductors with no atom heavier than tellurium, r²SCAN's split-off energies were typically 5% under the measured ones (in Carrier and Wei, arXiv:cond-mat/0403409), while its gaps are usually too narrow, and its spin splittings have had only one test against measurement (Sakano et al., arXiv:1205.3005)."}, "notes": ["The bands, and so the gap, were made self-consistent with spin–orbit coupling, with no atom moved.", "The crystal has an inversion, which with time reversal keeps every level twofold, so no band's spins are split.", "The remaining notes are on the crystal's structure and ground state.", "The gap in r²SCAN is typically 20 to 30% too narrow, by our tests."], "caution": "Some of these results are doubtful; see the notes after them.", "values": {"r²SCAN_gap_without_the_coupling_eV": 1.55, "r²SCAN_gap_with_the_coupling_eV": 1.53, "valence_top_at": "Γ", "conduction_bottom_at": "Γ", "valence_spin_splitting_meV": 0, "valence_spin_splitting_coefficient_α_eV_Å": 0, "conduction_spin_splitting_meV": 0, "conduction_spin_splitting_coefficient_α_eV_Å": 0}, "structure": {"cell": {"a": 7.056, "b": 9.623, "c": 6.555}, "sites": [["Ca", "4c", 0.0921, 0.25, 0.4673], ["Zr", "4a", 0, 0, 0], ["S", "4c", 0.4648, 0.25, 0.6252], ["S", "8d", 0.1904, 0.5636, 0.6829]], "relaxed_in": "r²SCAN", "starting_structure": "a calculated one from the Materials Project"}, "ground_state": {"method": "r²SCAN", "program": "dft", "energy_above_hull_meV_per_atom": 29, "magnetic_order": "none"}, "notes_on_the_results": {"notes": ["Without the coupling, the valence edge at Γ has three levels within 164 meV. With it, the second pair of levels there lies 117 meV lower than the first, and the third 210 meV lower. The closest fit to one threefold level has a split-off energy of 107 meV. That doesn't count as a value, since without the coupling another level lies only 224 meV beyond them, and may be among those pairs.", "Without the coupling, the conduction edge isn't a threefold level that lies clear of the other bands, so it gets no split-off energy."]}, "run_times": {"this_property": ["r²SCAN+SOC single point with band energies (20 atoms, 24 k-points, with a search for the band edges): 6.0 min on 16 vCPUs (AMD EPYC)."]}}